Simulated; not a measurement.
{"material": "amorphous SiO₂/largely crystalline HfO₂ with an oxide layer of 75% V and 25% Be", "family": "dipole layers between amorphous silica and largely crystalline hafnia", "design": {"dopant": "Be", "codopant": "V", "share": 75}, "added_cations_1e14_per_cm2": {"Be": 1.81, "V": 5.44}, "method": "Learned potentials made this structure. NEP89 quenched the two films, and PET-MAD relaxed them, and then, with every mass set to 25 u, melted the middle of the stack at 5000 K, held it at 3200 K for 4.5 ps, cooled it to 1400 K in 9 ps and then to 100 K, and relaxed it. r²SCAN at 500 eV (PAW, Γ point, dipole correction) then relaxed it for up to 12 steps, towards 0.12 eV/Å. Atoms tagged 0 stayed where the potentials put them, and those tagged 2 moved as one body. The undoped stacks' and crystalline oxides' values were calculated beforehand in the DFT code, with the same PAW files. A threshold shift is the vacuum step of a blank, which is the same stack with a layer of HfO₂, less this stack's.", "check_against_measurements": "This method missed its check: for six elements, differences between mean shifts were 0.32 V off, where 0.25 was allowed and predicting no change gives 0.44. That supports a large change's direction, and not its size. The other quantities are unchecked. No measured shift was compared for Be. No measured shift was compared for V.", "limits": "There is no silicon channel, gate metal or fixed charge, and the layer was put at the interface by hand. The potentials have no explicit long-range electrostatics. PET-MAD's energies favour large dipoles more than r²SCAN's do, so it probably exaggerates differences between layers. The slab's free faces can set its gap. The melt's height is fixed by an assumed volume for each oxide, which the added thickness mostly repeats.", "note": "This is one small glass. Its step scatters from glass to glass by 0.6 to 1.2 V, depending on the layer, so only the mean of many is a prediction. A state's shares are as the DFT code divides it among the atoms, and another division would give other shares.", "zero_of_the_shifts": "The blank only adds HfO₂ to HfO₂, which should shift nothing, yet its vacuum step lies 0.26 ± 0.05 V from that of the stack with no layer, for an unknown cause. So the zero of these shifts is unsure by about that much, and those from the blank were mostly more negative than the measured ones.", "threshold_shift_of_all_cells_V": {"mean": 0.0, "standard_error": 0.072, "cells": 127, "mean_from_the_stack_with_no_layer": 0.265}, "r2SCAN": {"vacuum_step_hafnia_less_silica_eV": -0.992, "slab_gap_eV": 1.711, "highest_filled_state_shares": {"O": 0.94, "Si": 0.0, "Hf": 0.05, "V": 0.0, "Be": 0.0}, "lowest_empty_state_shares": {"O": 0.28, "Si": 0.0, "Hf": 0.02, "V": 0.69, "Be": 0.0}, "threshold_shift_V": -0.006, "largest_force_left_eV_per_angstrom": 0.116, "dopants": {"Be": {"effective_coordination_number": 3.51, "oxygen_bond_angstrom": 1.613, "share_of_its_oxygens_on_Si": 0.33, "share_of_its_oxygens_on_Hf": 0.5}, "V": {"effective_coordination_number": 3.87, "oxygen_bond_angstrom": 1.717, "share_of_its_oxygens_on_Si": 0.09, "share_of_its_oxygens_on_Hf": 0.7}}, "Si_O_Si_bridges": 46, "oxygens_on_one_Si": 4, "O_O_bonds": 0}, "structure_from_the_learned_potentials": {"cell_angstrom": [10.5, 10.5, 30.0], "elements": "O O Si Si Si Si O Si O O O Si O O O O O O O O Si Si Si Si O O O O O O O Si O O O O O O Si O Si O O O Si Si Si Si O O Si Si Si O O O Si O O O O O O Si Si Si O O O O O O Hf O O O Hf O Hf O O Hf Hf O Hf O O O O Hf O Hf Hf O O O O O O O O O O O O O O O O Hf O O Hf Hf O Hf O O O O Hf Hf Hf O Hf Hf Hf Hf O O O O O O Hf O O O O Hf Hf O O Hf O V V O O O V O O Be O V O Be O O O O V O O O O O V", "tags": "0100001111100111010100100100001000100110110110111110111110110001001100001121112222212221222111221122212121111112122221121212122112112221121121211111111111111111111111111", "positions_angstrom": [[1.488, 1.186, 7.206], [3.529, 1.502, 10.037], [5.208, 3.607, 6.55], [2.001, 6.512, 8.771], [0.108, 1.765, 7.901], [2.524, 10.424, 6.98], [9.786, 2.974, 11.485], [7.503, 1.992, 13.98], [3.196, 3.446, 11.748], [3.701, 0.847, 12.531], [6.74, 2.62, 12.675], [10.142, 4.735, 8.2], [2.964, 9.984, 8.499], [9.771, 8.202, 10.333], [4.57, 9.693, 10.627], [8.769, 2.083, 17.187], [0.076, 7.246, 5.407], [8.299, 10.154, 15.85], [6.92, 10.474, 6.419], [5.703, 9.792, 13.041], [5.449, 0.636, 6.753], [6.545, 5.991, 6.692], [3.983, 4.878, 11.71], [3.738, 6.014, 6.415], [5.057, 3.62, 8.167], [6.479, 3.762, 10.275], [7.717, 6.801, 5.936], [5.443, 2.107, 6.073], [2.614, 6.814, 5.582], [1.752, 9.341, 6.048], [1.817, 7.204, 10.208], [5.653, 4.68, 9.23], [9.348, 0.839, 7.391], [1.266, 7.563, 7.775], [7.565, 9.363, 11.271], [9.539, 5.99, 7.38], [3.376, 6.123, 8.0], [3.402, 8.667, 12.792], [9.373, 4.494, 11.042], [9.103, 8.836, 6.521], [4.322, 9.879, 12.241], [0.488, 1.949, 9.418], [10.342, 3.314, 7.42], [0.067, 9.459, 17.322], [6.68, 4.005, 11.873], [9.23, 7.217, 6.336], [2.933, 1.858, 11.51], [7.29, 9.695, 12.838], [4.428, 5.272, 10.178], [9.133, 4.462, 9.439], [10.484, 1.629, 10.896], [4.172, 0.146, 9.378], [2.444, 7.397, 12.982], [8.053, 4.852, 11.896], [10.383, 5.732, 11.323], [0.951, 7.789, 12.465], [0.392, 7.245, 11.045], [7.96, 9.428, 8.616], [1.364, 1.427, 11.718], [9.533, 0.324, 10.624], [6.523, 4.466, 6.124], [3.907, 4.44, 5.987], [3.986, 0.092, 6.233], [8.717, 9.468, 10.143], [1.427, 7.761, 6.158], [8.323, 10.082, 7.189], [5.419, 4.828, 12.485], [3.072, 6.035, 12.379], [5.176, 6.732, 6.225], [1.083, 5.178, 8.811], [6.45, 5.825, 8.342], [5.37, 0.556, 8.372], [7.39, 3.866, 20.437], [9.619, 7.842, 20.438], [7.554, 4.229, 22.771], [2.654, 8.832, 16.611], [6.719, 2.468, 17.268], [8.778, 5.245, 20.832], [7.554, 8.01, 24.15], [0.559, 6.763, 22.569], [4.054, 4.234, 22.781], [5.805, 5.345, 23.054], [4.052, 8.012, 24.156], [8.558, 10.304, 18.502], [5.804, 0.101, 23.063], [0.554, 4.234, 22.78], [9.304, 1.464, 24.543], [2.963, 1.149, 15.849], [2.303, 1.468, 24.55], [4.054, 2.764, 24.174], [5.804, 1.466, 24.54], [2.206, 4.263, 19.264], [7.414, 0.376, 20.174], [6.158, 6.7, 18.849], [2.304, 9.161, 24.587], [2.304, 3.913, 24.593], [2.22, 3.048, 17.57], [5.567, 3.072, 20.814], [9.3, 3.909, 24.592], [0.557, 9.488, 22.77], [4.046, 1.515, 22.587], [6.211, 1.344, 18.798], [2.303, 6.718, 24.534], [2.386, 2.691, 20.412], [7.553, 1.511, 22.585], [6.717, 7.002, 16.081], [4.067, 3.41, 14.579], [1.671, 8.793, 19.176], [3.503, 0.294, 18.646], [7.785, 7.052, 20.29], [4.203, 8.327, 20.035], [4.042, 6.764, 22.57], [10.162, 9.355, 19.448], [0.556, 8.011, 24.155], [5.806, 9.157, 24.582], [2.304, 0.107, 23.068], [7.554, 9.484, 22.764], [1.487, 3.472, 15.334], [8.989, 6.689, 18.302], [4.052, 9.488, 22.771], [1.841, 0.14, 17.249], [0.554, 2.764, 24.175], [4.315, 1.699, 20.462], [9.305, 6.714, 24.522], [0.173, 2.017, 20.421], [9.304, 5.344, 23.054], [2.304, 5.351, 23.059], [4.375, 6.368, 20.309], [6.061, 5.6, 21.005], [5.807, 3.91, 24.593], [6.943, 4.124, 18.468], [2.553, 0.09, 20.992], [5.802, 6.717, 24.521], [0.556, 1.516, 22.588], [7.554, 2.762, 24.171], [2.532, 5.549, 20.791], [9.524, 0.174, 20.903], [9.303, 9.154, 24.58], [0.258, 3.656, 19.0], [0.185, 3.081, 16.903], [9.306, 0.101, 23.064], [5.562, 0.241, 21.005], [7.552, 6.757, 22.567], [5.693, 5.485, 17.372], [0.356, 1.155, 16.258], [2.536, 7.195, 16.253], [9.96, 6.338, 17.039], [0.715, 0.85, 18.962], [7.78, 8.384, 13.67], [4.011, 5.145, 18.715], [3.056, 9.533, 19.762], [6.707, 4.317, 15.86], [8.657, 2.356, 20.203], [8.153, 4.352, 15.139], [9.54, 7.421, 15.791], [9.279, 0.263, 16.921], [8.196, 5.739, 14.315], [5.46, 3.324, 15.305], [1.271, 6.337, 17.298], [7.997, 0.541, 13.4], [4.802, 3.262, 16.874], [9.521, 4.758, 16.429], [3.037, 2.858, 15.814], [2.177, 7.101, 14.579], [6.374, 1.908, 15.204], [8.629, 3.009, 14.511], [7.223, 8.927, 20.163], [4.0, 6.458, 16.461], [7.931, 7.222, 14.958]]}, "structure_after_r2SCAN": {"cell_angstrom": [10.5, 10.5, 30.0], "elements": "O O Si Si Si Si O Si O O O Si O O O O O O O O Si Si Si Si O O O O O O O Si O O O O O O Si O Si O O O Si Si Si Si O O Si Si Si O O O Si O O O O O O Si Si Si O O O O O O Hf O O O Hf O Hf O O Hf Hf O Hf O O O O Hf O Hf Hf O O O O O O O O O O O O O O O O Hf O O Hf Hf O Hf O O O O Hf Hf Hf O Hf Hf Hf Hf O O O O O O Hf O O O O Hf Hf O O Hf O V V O O O V O O Be O V O Be O O O O V O O O O O V", "tags": "0100001111100111010100100100001000100110110110111110111110110001001100001121112222212221222111221122212121111112122221121212122112112221121121211111111111111111111111111", "positions_angstrom": [[1.488, 1.186, 7.206], [3.533, 1.489, 10.054], [5.208, 3.607, 6.55], [2.001, 6.512, 8.771], [0.108, 1.765, 7.901], [2.524, 10.424, 6.98], [9.802, 2.962, 11.462], [7.751, 1.922, 13.92], [3.225, 3.395, 11.798], [3.711, 0.788, 12.541], [6.869, 2.587, 12.697], [10.142, 4.735, 8.2], [2.964, 9.984, 8.499], [9.844, 8.2, 10.346], [4.603, 9.689, 10.613], [9.32, 1.953, 17.177], [0.076, 7.246, 5.407], [8.918, 10.078, 15.791], [6.92, 10.474, 6.419], [5.783, 9.785, 13.019], [5.449, 0.636, 6.753], [6.545, 5.991, 6.692], [4.02, 4.819, 11.718], [3.738, 6.014, 6.415], [5.057, 3.62, 8.167], [6.486, 3.743, 10.27], [7.717, 6.801, 5.936], [5.443, 2.107, 6.073], [2.614, 6.814, 5.582], [1.752, 9.341, 6.048], [1.853, 7.194, 10.215], [5.653, 4.68, 9.23], [9.348, 0.839, 7.391], [1.266, 7.563, 7.775], [7.622, 9.252, 11.274], [9.539, 5.99, 7.38], [3.376, 6.123, 8.0], [3.496, 8.61, 12.773], [9.398, 4.492, 11.045], [9.103, 8.836, 6.521], [4.386, 9.846, 12.231], [0.496, 1.93, 9.416], [10.342, 3.314, 7.42], [0.61, 9.263, 17.326], [6.723, 3.956, 11.871], [9.23, 7.217, 6.336], [2.943, 1.816, 11.534], [7.369, 9.614, 12.837], [4.428, 5.237, 10.185], [9.139, 4.476, 9.445], [10.493, 1.608, 10.892], [4.172, 0.146, 9.378], [2.539, 7.345, 13.002], [8.071, 4.843, 11.888], [10.416, 5.722, 11.338], [1.029, 7.723, 12.517], [0.447, 7.23, 11.077], [7.96, 9.428, 8.616], [1.369, 1.401, 11.72], [9.53, 0.31, 10.616], [6.523, 4.466, 6.124], [3.907, 4.44, 5.987], [3.986, 0.092, 6.233], [8.751, 9.435, 10.139], [1.427, 7.761, 6.158], [8.323, 10.082, 7.189], [5.456, 4.764, 12.48], [3.111, 5.977, 12.374], [5.176, 6.732, 6.225], [1.083, 5.178, 8.811], [6.45, 5.825, 8.342], [5.37, 0.556, 8.372], [7.984, 3.648, 20.499], [10.283, 7.49, 20.261], [8.165, 4.015, 22.837], [3.252, 8.6, 16.674], [7.268, 2.312, 17.324], [9.368, 5.025, 20.886], [8.166, 7.796, 24.216], [1.17, 6.549, 22.635], [4.665, 4.02, 22.847], [6.416, 5.131, 23.12], [4.664, 7.799, 24.222], [9.118, 10.184, 18.5], [6.416, -0.113, 23.129], [1.165, 4.02, 22.846], [9.915, 1.25, 24.609], [3.542, 1.02, 16.02], [2.914, 1.255, 24.616], [4.665, 2.551, 24.24], [6.416, 1.252, 24.606], [2.724, 4.121, 19.376], [8.014, 0.208, 20.225], [6.659, 6.531, 18.926], [2.916, 8.947, 24.653], [2.915, 3.699, 24.66], [2.743, 3.159, 17.552], [6.179, 2.842, 20.908], [9.912, 3.695, 24.658], [1.168, 9.274, 22.836], [4.658, 1.302, 22.653], [6.802, 1.172, 18.849], [2.914, 6.504, 24.6], [3.0, 2.49, 20.413], [8.164, 1.297, 22.651], [7.062, 6.872, 16.141], [4.566, 3.309, 14.683], [2.235, 8.63, 19.204], [4.094, 0.073, 18.691], [8.382, 6.815, 20.292], [4.769, 8.143, 20.145], [4.653, 6.55, 22.636], [10.687, 9.138, 19.447], [1.167, 7.797, 24.221], [6.417, 8.943, 24.648], [2.915, -0.107, 23.134], [8.165, 9.27, 22.83], [1.957, 3.197, 15.299], [9.384, 6.344, 18.241], [4.664, 9.274, 22.837], [2.419, -0.104, 17.313], [1.165, 2.55, 24.241], [4.918, 1.489, 20.542], [9.916, 6.5, 24.588], [0.778, 1.77, 20.471], [9.915, 5.131, 23.12], [2.915, 5.137, 23.125], [4.964, 6.181, 20.408], [6.66, 5.376, 21.061], [6.418, 3.697, 24.659], [7.483, 3.948, 18.539], [3.154, -0.102, 21.055], [6.414, 6.503, 24.587], [1.167, 1.302, 22.654], [8.165, 2.548, 24.237], [3.118, 5.355, 20.908], [10.144, -0.062, 20.951], [9.914, 8.94, 24.646], [0.802, 3.411, 19.081], [0.71, 2.958, 16.947], [9.917, -0.113, 23.13], [6.179, 0.018, 21.053], [8.164, 6.543, 22.633], [6.163, 5.304, 17.452], [0.95, 1.01, 16.386], [2.972, 7.0, 16.252], [10.358, 6.192, 16.943], [1.333, 0.624, 19.011], [7.846, 8.336, 13.73], [4.519, 5.011, 18.801], [3.627, 9.337, 19.818], [7.201, 4.199, 15.922], [9.245, 2.118, 20.258], [8.549, 4.236, 15.058], [9.823, 7.333, 15.786], [9.86, 0.12, 16.936], [8.517, 5.673, 14.302], [5.934, 3.209, 15.448], [1.649, 6.255, 17.265], [8.141, 0.451, 13.323], [5.346, 3.14, 16.989], [10.061, 4.591, 16.307], [3.518, 2.732, 15.878], [2.431, 7.044, 14.616], [6.793, 1.797, 15.268], [8.928, 2.924, 14.34], [7.988, 8.734, 20.207], [4.37, 6.135, 16.419], [8.203, 7.141, 14.964]]}, "run_times": ["melt and quench of 2 cells with the learned potential PET-MAD, 64 runs (169 atoms): 3,076 to 5,686 s each on 4 vCPUs (AMD EPYC, Intel Xeon).", "r²SCAN relaxation, 127 runs (169 atoms): 107 to 1,197 s each on 16 vCPUs (AMD EPYC, Intel Xeon).", "HSE06 single point, 4 runs (169 atoms): 589 to 665 s each on 16 vCPUs (AMD EPYC)."]}